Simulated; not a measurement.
{"formula": "Sr2Ni3ZnAs4", "space_group": "P-4m2", "property": "optical response and colour of a metal", "method": {"name": "r²SCAN", "program": "dft", "known_error": "In our tests on 21 metals, its reflectance near 633 nm missed the measured one by 4 percentage points in the median, but by 19 to 28 in copper, TiN and AuAl₂, and in an earlier test by 38 in VN."}, "notes": ["The spectrum is that of independent particles, without local fields or spin–orbit coupling. The free electrons' damping isn't calculated, but taken as 0.1 eV. The transitions between bands are smeared by 0.1 eV, and their lifetimes, which would smooth peaks and dips, are left out.", "A reflectance is a flat surface's at normal incidence, and the colour is that of its mirror reflection in daylight. They and ε are means over polarisations. The film is free-standing and has that mean ε, and the sunlight is AM1.5G. The sphere is far smaller than the wavelength, and a value for a range is a mean over photon energy. The dip is the lowest clear local minimum from 390 to 750 nm, and its place is only rough.", "The lowest plasmon is taken as the first energy at which ε₁ rises through zero with an ε₂ under 2, or under 5 if that zero is sharp. The strongest peak of energy loss can lie far higher. Over 8 eV ε₁ often grazes zero, so the plasmon can be many eV wide, and another zero could have counted. Its energy hasn't been tested against measurement."], "structure": {"cell": {"a": 4.246, "c": 9.9}, "sites": [["Sr", "2g", 0, 0.5, 0.2573], ["Ni", "1a", 0, 0, 0], ["Ni", "2g", 0, 0.5, 0.6126], ["Zn", "1b", 0.5, 0.5, 0], ["As", "1c", 0.5, 0.5, 0.5], ["As", "1d", 0, 0, 0.5], ["As", "2g", 0, 0.5, 0.8592]], "relaxed_in": "r²SCAN", "starting_structure": "a calculated one from the Alexandria database"}, "values": {"unscreened_plasma_energy_of_free_electrons_eV": 3.56, "least_unscreened_plasma_energy_over_polarisations_eV": 2.37, "polarisation_of_plasmon_and_onset": "across c", "lowest_plasmon_eV": 15.29, "interband_onset_eV": null, "reflectance_percent": {"450 nm": 34, "550 nm": 28, "633 nm": 35, "650 nm": 38}, "permittivity_at_633_nm": {"ε1": 0.11, "ε2": 5.8}, "dip_in_reflectance": {"wavelength_nm": 570, "reflectance_percent": 28}, "interband_ε2": {"0.5 eV": 62, "0.75 eV": 45, "1 eV": 24, "1.25 eV": 13, "1.5 eV": 11, "2 eV": 5.5, "3 eV": 9.2, "5 eV": 8.2}, "colour_CIELAB": {"L*": 61, "a*": 6, "b*": -6, "C*": 9}, "sunlight_absorbed_by_an_opaque_piece_percent": 49, "daylight_through_a_10_nm_film_percent": 55, "width_of_hyperbolic_range_eV": 0.0, "absorption_of_a_small_sphere_in_water_um2_per_um3": {"400 to 700 nm": 18, "700 to 1350 nm": 11}, "mean_interband_ε2_from_800_to_2500_nm": 28}, "ground_state": {"method": "r²SCAN", "program": "dft", "energy_above_hull_meV_per_atom": 49, "magnetic_order": "none"}, "notes_on_the_results": {"notes": ["The free electrons' plasma energy is 3.56 eV (4.0 across c and 2.4 along c). The plasmon is given for light polarised across c, where the crystal conducts best. That polarisation's ε₁ first rises through zero at 2.04 eV, but with an ε₂ of 5.9 that is too damped to count as a plasmon. The lowest zero that is sharp, or has little loss, is the plasmon at 15.29 eV.", "Up to 8 eV, the mean ε₂ of the transitions between bands has a local peak of 12 at 4.3 eV. For light polarised across c, the ε₂ of the transitions between bands is already over 1 at 0.3 eV, the lowest energy that is looked at, so no onset is given. A clear window, in which it stays under 1 just above the plasmon, is looked for only where the plasmon lies under 5 eV.", "At 633 nm, by axis, ε is −1.5 + 6.1i across c and 3.3 + 5.0i along c. Depending on the polarisation, it reflects 40% across c and 24% along c, a contrast of 16 points.", "Between 0.5 and 5 eV, a small sphere of it in water absorbs with its most prominent peak at 1.92 eV, where its cross-section for each volume is 26 μm² per μm³ and ε is −2.2 + 6.4i for the polarisation that absorbs most. By 5 eV that cross-section has risen further, to 55. The sphere's plasmon needs ε₁ near −3.5 and a small ε₂.", "From 4.68 eV to 6.13 eV, ε₁ is negative for one polarisation and positive for another, and that is the widest of several such stretches. But to count as hyperbolic it has to be larger in size than ε₂ in both, and no such range is 0.05 eV wide. Within that stretch it comes nearest at 4.95 eV, where ε is −2.0 + 9.4i across c and 1.4 + 6.4i along c."]}, "run_times": {"this_property": ["r²SCAN single point with independent-particle optics (10 atoms, 294 k-points, 147-point k-mesh for the optics, 152 bands, k·p interpolation between the k-points): 1.7 min on 4 vCPUs (AMD EPYC)."]}}